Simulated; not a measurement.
{"film": "hydrogenated amorphous carbon (a-C:H) with 36% H", "gas": "Ne", "method": "Plane-wave PAW DFT in VASP 6.6.1, at Γ, in fixed periodic cells with one neutral molecule or atom of the gas. The learned potential PET-MAD-S 1.6, with D3, proposed the sites and paths, and chose the optimiser's steps. Any structure here was then relaxed on r²SCAN+rVV10's own forces, with a cutoff of 400 eV and VASP's standard PAW datasets for most non-metals. Those settings also gave the vibrations, and leave multiple bonds such as N₂'s about 1% too long. Energies are single points at those structures, with more accurate datasets and a cutoff of 600 eV, in r²SCAN+rVV10, rev-vdW-DF2, PBE0-D3(BJ) and r²SCAN. The last lacks long-range dispersion, and any of them may prefer another site or path than the first's. Spin is assumed to be absent. Energies have no zero-point or thermal term, unless they say so.", "cells": "The film is modelled by 5 periodic cells, with no surface, which were chosen from 12 for a low energy and a wide gap. Each was built from chosen groups, with no dangling bond, by Wooten, Winer and Weaire's bond switching on our own rough springs, at a chosen 1.75 g/cm³, so its chemistry is assumed, and a deposited film has more defects. The learned potential PET-MAD-S 1.6 then relaxed each, with or without a brief anneal, and kept whichever of 20 or more local disturbances lowered it, and r²SCAN+rVV10 relaxed it to zero stress. This case tried 5 of them, with their atoms relaxed again in VASP.", "check_against_measurements": "This case has no verdict of its own. r²SCAN+rVV10's medians, with zero-point energy, were compared with measurements by marks that were set beforehand. Plain, melt-quenched amorphous SiO₂ passes, against silica glass. For He, Ne, H₂, O₂, Ar and N₂ the barriers to diffusion are off by 0.11 eV (14%) on average, and the permeabilities, at 200 to 1,000 °C, by a factor of 5. With Kr too, the permeabilities' activation energies are off by 0.16 eV (19%). Ar's barriers are too high, and O₂'s and N₂'s too low. SiO₂ of ordinary density that was built by bond switching is too open: its permeabilities are about 30 times too high, and their activation energies just miss their mark of 25%. A looser set of four barriers to diffusion, whose real films may differ from these cells, is off by 44%, and misses its mark of 35%. He's in amorphous ZrSiO₄ is within 1%, and water's is too low by under 10% in SiO₂ and by about a quarter in porous SiCOH, but H₂'s in hydrogenated carbon is six times too high. Against membranes that probably have pores or defects, with no mark, the activation energies of He and H₂ in SiC:H are six to eight times too high, and in the most methylated SiCOH, He's is about 20% too high and CO₂'s a third of the measured one. So a deposited film may pass a gas far more easily than these cells do.", "known_errors": "These are of the barrier to permeation in r²SCAN+rVV10, with percentages of the values' mean size. A case's cells scatter by 0.42 eV (37%) on average, as a standard deviation, so a median of five is itself rough. In cells of 22 films, nearly all of light elements, eight k-points or single points in a second code (our DFT code) each moved it by under 0.01 eV (under 1%) on average. Relaxing at the final settings moved it by 0.02 eV (1%), mostly through one cell that fell by a fifth. In the learned potential, eight copies of the cell with one molecule lowered it by 0.04 eV (3%) on average, and by up to 0.12 eV, in the 20 that converged. A harder search from another seed gave the same value, to 0.03 eV, in 24 of 28 cells, a lower one in two, a higher one in one, and no path in one. ", "film_alone": {"atoms_in_a_cell": {"C": 96, "H": 54}, "density_g_per_cm3": 1.79, "median_gap_at_Γ_eV": {"r²SCAN+rVV10": 2.04, "rev-vdW-DF2": 1.89, "PBE0-D3(BJ)": 3.52, "r²SCAN": 2.05}}, "definitions": "A cell's path is the lowest that was found on which the gas can go on without end, in any one direction, through the periodic film. A window is a narrow place between two voids, and a top is a maximum of the energy along a path. The barrier to permeation is the highest top's energy minus the free gas's, and is negative where the whole path lies below that. The barrier to diffusion is that top's energy minus the cell's lowest site's, for a gas that has come to equilibrium among the sites. The gas has to stay whole, with no new covalent bond, though it may bind to a metal's ion, and H₂O, NH₃, HF and H₂ to any cation. Nothing here includes pinholes, cracks, grain boundaries, pores wider than a cell or transport after a reaction, any of which can carry far more in a real film. The potential searched the windows, dropping any hop in which the gas reacts, and it alone shows that a path joins up. DFT converged those of its tops that could be the highest, and their rivals, and then relaxed to both sides of the highest. A ring is a loop of the film's bonds at that top. The gas is followed in straight lines from the top to the minima on both sides, and may cross the smallest ring well before or after the top, which counts only if that ring is still whole. A larger ring is also named if one was found around the gas at the top. A top's lowest vibration is taken for the one along the path, and is left out. The gas's vibrations are harmonic, with the film held. One whose force constant is negative or under 0.05 eV/Å² is listed as soft, and is raised to that wherever it's used. The film's strain energy is that of its atoms as they stand, with the gas taken away, minus the relaxed film's. Two of the film's atoms count as bonded up to 0.33 Å beyond their covalent radii's sum, but not a metal to a metal, Si or Ge, nor two cations that only share an edge. A bond is listed as broken or made only if their distance also changes by more than 0.5 Å.", "cells_with_a_value": 5, "median_barrier_to_permeation_eV": {"r²SCAN+rVV10": 0.77, "rev-vdW-DF2": 0.91, "PBE0-D3(BJ)": 0.87, "r²SCAN": 0.89}, "methods_with_dispersion_agree_on_that": {"on_the_sign": true, "spread_eV": 0.14, "as_a_percent_of_r²SCAN+rVV10's": 18}, "median_barrier_to_diffusion_eV": {"r²SCAN+rVV10": 0.85, "rev-vdW-DF2": 0.94, "PBE0-D3(BJ)": 0.84, "r²SCAN": 0.85}, "r²SCAN+rVV10's_medians_with_the_gas's_zero-point_energy_eV": {"permeation": 0.8, "diffusion": 0.86}, "rough_permeability": {"about": "By transition-state theory at each cell's highest top alone: (kT/h) × (q_top/q_gas) × exp(−E/kT) × L²/(3V) ÷ RT. E is the barrier to permeation with no zero-point energy, L the path's repeat and V the cell's volume. q_top is the partition function of the gas's vibrations there, less the lowest, and q_gas the free ideal gas's in a unit volume, both from the bottoms of their wells. Every method takes r²SCAN+rVV10's vibrations. For a dilute gas, the flux through a film is this times the difference in pressure, divided by the thickness. It leaves out other paths and tops, tunnelling, the film's own motion and any change in the film on heating. It's therefore uncertain by a power of ten at best, and by many where the barrier is high, the film is cold or the cells differ.", "median_log10_of_mol_per_m_s_Pa": {"25 °C": {"r²SCAN+rVV10": -26.9, "rev-vdW-DF2": -29.2, "PBE0-D3(BJ)": -28.9, "r²SCAN": -28.9}, "200 °C": {"r²SCAN+rVV10": -21.9, "rev-vdW-DF2": -23.4, "PBE0-D3(BJ)": -23.2, "r²SCAN": -23.2}, "400 °C": {"r²SCAN+rVV10": -19.4, "rev-vdW-DF2": -20.5, "PBE0-D3(BJ)": -20.4, "r²SCAN": -20.3}}, "r²SCAN+rVV10's_in_each_cell": {"25 °C": [-27.6, -20.4, -30.5, -26.9, -25.5], "200 °C": [-22.6, -17.8, -24.4, -21.9, -21.2], "400 °C": [-20.0, -16.5, -21.3, -19.4, -18.9]}}, "by_cell": {"cell 1": {"search": "The potential tried 72 windows and relaxed 18 hops among 13 sites, in 8,160 force calls. The path repeats after 10.4 Å. DFT was run at 1 of its 6 tops, and at 1 of rival paths.", "highest_top": {"energy_above_the_free_gas_eV": {"r²SCAN+rVV10": 0.78, "rev-vdW-DF2": 0.96, "PBE0-D3(BJ)": 0.87, "r²SCAN": 0.9}, "r²SCAN+rVV10": {"it_is": "a converged saddle", "zero-point_energy_above_the_free_gas's_eV": 0.03, "gas's_wavenumbers_per_cm": [250, 300], "nearest_contacts_Å": "Ne···H 1.85, Ne···H 1.88, Ne···H 1.93, Ne···H 2.02, Ne···H 2.05, Ne···H 2.13", "gas's_Bader_charge": -0.04, "from_its_centre_to_the_untouched_film's_nearest_atom_Å": 1.65, "film's_largest_move_Å": "H 0.37", "film's_strain_energy_eV": 0.21, "film's_bonds_changed": "none", "film's_atoms_within_4_Å_of_that_centre": "H 1.70 0.65 -0.30; H -1.44 -0.07 1.21; H -0.72 -1.67 -0.66; H -0.08 -0.33 -1.99; H -0.58 1.54 1.22; H 0.82 1.01 1.69; H -2.11 1.57 -0.33; C 2.21 1.17 -1.09; C -1.66 -0.39 2.22; C -1.25 -2.50 -0.21; C 0.27 0.29 -2.80; C -1.30 2.27 1.54; C 1.59 0.98 -2.46; C -1.00 -2.67 1.28; H -2.84 -1.17 -0.63; C 1.14 1.65 2.50; H 2.16 2.24 -0.84; C -1.31 -1.86 2.31; H -1.08 1.91 -2.44; C -2.31 2.35 0.42; H 2.91 0.85 1.59; H 1.33 3.05 0.94; H 3.31 -1.17 0.07; C -1.14 0.66 3.30; C -2.72 -2.25 -0.53; C -0.86 1.22 -3.27; H 0.48 -0.39 -3.64; H 0.41 -3.52 -1.08; C 0.95 3.12 1.97; C 0.32 1.04 3.68; C 3.69 0.73 -0.98; H 0.83 0.08 3.80; C 2.64 1.33 2.53; C -1.95 1.87 2.83; C -0.65 -3.77 -0.88; H -3.78 0.61 -1.07; C -3.18 -0.11 2.43"}}, "barrier_to_diffusion_eV": {"r²SCAN+rVV10": 0.92, "rev-vdW-DF2": 1.02, "PBE0-D3(BJ)": 0.91, "r²SCAN": 0.93}, "the_step_across_that_top_in_r²SCAN+rVV10": {"gas's_move_Å": 3.5, "film's_largest_move_Å": 0.6, "smallest_ring_found_that_the_gas_passes_through": "our search found none, but can miss a large one", "top_above_the_minima_on_its_two_sides,_at_the_relaxations'_settings_eV": [0.85, 0.28]}}, "cell 2": {"search": "The potential tried 72 windows and relaxed 21 hops among 14 sites, in 9,192 force calls. The path repeats after 18.3 Å. DFT was run at 3 of its 8 tops, and at 1 of rival paths.", "highest_top": {"energy_above_the_free_gas_eV": {"r²SCAN+rVV10": 0.4, "rev-vdW-DF2": 0.55, "PBE0-D3(BJ)": 0.49, "r²SCAN": 0.51}, "r²SCAN+rVV10": {"it_is": "a converged saddle", "zero-point_energy_above_the_free_gas's_eV": 0.03, "gas's_wavenumbers_per_cm": [190, 270], "nearest_contacts_Å": "Ne···H 1.99, Ne···H 2.02, Ne···H 2.05, Ne···H 2.13, Ne···H 2.28, Ne···H 2.39", "gas's_Bader_charge": -0.04, "from_its_centre_to_the_untouched_film's_nearest_atom_Å": 1.89, "film's_largest_move_Å": "H 0.19", "film's_strain_energy_eV": 0.08, "film's_bonds_changed": "none", "film's_atoms_within_4_Å_of_that_centre": "H 1.11 -1.57 0.51; H 0.60 1.88 -0.46; H -1.21 0.75 1.47; H -0.51 -1.62 -1.28; H -0.15 0.40 -2.24; H -1.72 1.59 -0.44; H -0.22 -0.25 2.53; C 0.11 2.34 -1.32; C 1.06 -2.52 -0.02; C -0.94 0.57 2.51; C 0.09 -2.53 -1.19; C 0.30 1.34 -2.58; C -1.37 2.51 -0.93; H -0.74 -2.16 1.96; H 0.55 2.12 2.36; H 1.22 -1.15 -2.79; H 0.64 -2.63 -2.13; H -2.06 0.76 -2.74; C -0.28 1.85 3.03; H -1.42 3.30 -0.17; H 3.35 -0.61 -1.30; H 3.57 1.00 0.21; C 1.63 0.86 -3.23; C -0.09 -3.01 2.22; H -2.54 -2.50 -1.30; C 0.58 -3.64 0.98; H -2.36 -2.98 0.41; C 1.85 -0.47 -3.35; C 2.47 -2.93 -0.41; C -0.82 -3.72 -1.00; H 1.86 3.17 -1.44; C -2.23 0.21 3.28; H 2.51 1.33 2.79; H -1.74 3.01 1.95"}}, "barrier_to_diffusion_eV": {"r²SCAN+rVV10": 0.56, "rev-vdW-DF2": 0.67, "PBE0-D3(BJ)": 0.57, "r²SCAN": 0.57}, "the_step_across_that_top_in_r²SCAN+rVV10": {"gas's_move_Å": 4.3, "film's_largest_move_Å": 0.2, "smallest_ring_found_that_the_gas_passes_through": "our search found none, but can miss a large one", "top_above_the_minima_on_its_two_sides,_at_the_relaxations'_settings_eV": [0.42, 0.36]}}, "cell 3": {"search": "The potential tried 71 windows and relaxed 6 hops among 12 sites, in 5,777 force calls. The path repeats after 10.3 Å. DFT was run at 1 of its 2 tops, and at 0 of rival paths.", "highest_top": {"energy_above_the_free_gas_eV": {"r²SCAN+rVV10": 0.95, "rev-vdW-DF2": 1.12, "PBE0-D3(BJ)": 1.06, "r²SCAN": 1.07}, "r²SCAN+rVV10": {"it_is": "a converged saddle", "zero-point_energy_above_the_free_gas's_eV": 0.04, "gas's_wavenumbers_per_cm": [220, 360], "nearest_contacts_Å": "Ne···H 1.92, Ne···H 1.97, Ne···H 1.98, Ne···H 2.17, Ne···C 2.40, Ne···C 2.50", "gas's_Bader_charge": -0.05, "from_its_centre_to_the_untouched_film's_nearest_atom_Å": 1.43, "film's_largest_move_Å": "H 0.60", "film's_strain_energy_eV": 0.24, "film's_bonds_changed": "none", "film's_atoms_within_4_Å_of_that_centre": "H -0.72 -1.71 0.47; H -0.66 1.24 1.38; H 1.49 -1.22 -0.44; H 0.12 -0.70 2.05; C 0.10 1.86 -1.50; C -0.91 2.16 0.87; C -0.73 2.38 -0.44; C 1.11 -2.24 -0.50; C -0.04 -2.56 0.48; C -0.04 1.04 -2.54; H -1.96 0.45 -1.92; H -0.33 -1.92 -2.07; C 0.67 -1.47 2.60; C -1.30 0.26 -2.77; H -1.16 -0.82 -2.83; H -1.05 0.64 2.94; C 0.46 -2.63 -1.81; C 0.24 -2.82 1.95; H 2.70 -1.32 1.80; H 1.97 -2.90 -0.36; H 2.08 2.61 -1.17; H -1.83 -2.30 1.98; C 1.17 2.91 -1.70; H 2.20 -0.03 2.85; C 2.13 -1.11 2.71; H 1.97 0.74 -3.06; C -0.90 -3.74 -0.10; H -1.90 -3.36 -0.36; H 0.88 3.18 2.12; C 1.15 1.32 -3.51; H 1.15 -2.72 -2.66; C -1.25 3.38 1.68"}}, "barrier_to_diffusion_eV": {"r²SCAN+rVV10": 1.09, "rev-vdW-DF2": 1.24, "PBE0-D3(BJ)": 1.15, "r²SCAN": 1.12}, "the_step_across_that_top_in_r²SCAN+rVV10": {"gas's_move_Å": 6.9, "film's_largest_move_Å": 0.1, "smallest_ring_found_that_the_gas_passes_through": "C₂₆", "top_above_the_minima_on_its_two_sides,_at_the_relaxations'_settings_eV": [1.11, 0.99]}}, "cell 4": {"search": "The potential tried 72 windows and relaxed 22 hops among 14 sites, in 12,886 force calls. The path repeats after 14.4 Å. DFT was run at 3 of its 5 tops, and at 0 of rival paths.", "highest_top": {"energy_above_the_free_gas_eV": {"r²SCAN+rVV10": 0.77, "rev-vdW-DF2": 0.91, "PBE0-D3(BJ)": 0.89, "r²SCAN": 0.89}, "r²SCAN+rVV10": {"it_is": "a converged saddle", "zero-point_energy_above_the_free_gas's_eV": 0.03, "gas's_wavenumbers_per_cm": [190, 300], "nearest_contacts_Å": "Ne···H 1.97, Ne···H 2.05, Ne···H 2.23, Ne···H 2.36, Ne···C 2.47, Ne···H 2.57", "gas's_Bader_charge": -0.05, "from_its_centre_to_the_untouched_film's_nearest_atom_Å": 1.46, "film's_largest_move_Å": "H 0.62", "film's_strain_energy_eV": 0.32, "film's_bonds_changed": "none", "film's_atoms_within_4_Å_of_that_centre": "H 0.53 1.67 0.91; H -1.34 -1.54 -0.14; H 0.51 1.83 -1.18; H -1.92 1.29 0.46; C -1.38 -1.83 0.90; H 1.58 -1.45 -1.41; C 1.53 1.65 1.29; C 0.67 -1.67 -1.96; C 1.37 1.49 -1.77; C 2.46 0.92 -0.91; C 0.12 -0.69 -2.69; C 2.56 1.29 0.48; C -2.17 -1.26 1.84; C 0.95 0.58 -2.92; H -0.65 1.48 2.76; H -2.41 -0.09 -2.11; C -2.20 2.29 0.80; H -2.82 -0.40 1.72; C -0.63 -2.92 1.50; H -0.72 -3.11 -1.27; H -0.40 3.36 0.98; C 0.18 -3.06 -1.88; H 1.67 -0.07 3.27; H 1.78 2.41 -2.23; C 3.45 0.16 -1.51; C -1.29 3.16 1.61; C -1.06 -0.87 -3.58; C 1.76 2.06 2.72; H 0.40 1.19 -3.66; C -0.73 2.57 2.92"}}, "barrier_to_diffusion_eV": {"r²SCAN+rVV10": 0.85, "rev-vdW-DF2": 0.88, "PBE0-D3(BJ)": 0.84, "r²SCAN": 0.85}, "the_step_across_that_top_in_r²SCAN+rVV10": {"gas's_move_Å": 6.5, "film's_largest_move_Å": 0.1, "smallest_ring_found_that_the_gas_passes_through": "C₂₁", "larger_ring_found_around_the_gas_at_the_top": "C₂₇", "top_above_the_minima_on_its_two_sides,_at_the_relaxations'_settings_eV": [0.76, 0.85]}}, "cell 5": {"search": "The potential tried 71 windows and relaxed 8 hops among 18 sites, in 5,932 force calls. The path repeats after 10.6 Å. DFT was run at 1 of its 3 tops, and at 0 of rival paths.", "highest_top": {"energy_above_the_free_gas_eV": {"r²SCAN+rVV10": 0.68, "rev-vdW-DF2": 0.82, "PBE0-D3(BJ)": 0.75, "r²SCAN": 0.79}, "r²SCAN+rVV10": {"it_is": "a converged saddle", "zero-point_energy_above_the_free_gas's_eV": 0.03, "gas's_wavenumbers_per_cm": [140, 300], "nearest_contacts_Å": "Ne···H 1.91, Ne···H 2.02, Ne···H 2.29, Ne···C 2.40, Ne···H 2.49, Ne···C 2.61", "gas's_Bader_charge": -0.04, "from_its_centre_to_the_untouched_film's_nearest_atom_Å": 1.44, "film's_largest_move_Å": "H 0.59", "film's_strain_energy_eV": 0.29, "film's_bonds_changed": "none", "film's_atoms_within_4_Å_of_that_centre": "H 1.21 1.14 -0.94; H -0.77 -1.47 -1.14; H -0.42 -0.56 2.18; C -1.13 -1.25 1.72; H 1.76 1.15 1.32; C 0.82 1.99 -1.48; C 1.15 1.96 1.71; C -0.67 -2.52 1.28; C -2.39 -0.82 1.52; C -0.53 -2.38 -1.68; H -2.07 1.29 1.74; C 0.58 3.04 -0.68; C 0.78 3.08 0.83; C -2.78 0.53 2.10; H 1.67 0.90 -2.99; C 0.50 -3.10 1.65; H 0.76 -1.62 3.09; H 2.74 -1.43 1.77; C 1.04 1.79 -2.96; H -1.30 3.46 0.55; H -0.97 2.93 2.13; H -3.59 1.06 -0.31; C -1.54 -3.40 0.44; H 2.88 0.32 2.43; C -0.32 -2.27 -3.02; C 0.95 2.07 3.05; C -0.58 3.58 1.34; C -0.73 -3.70 -0.91; C -3.36 -1.77 1.01; C -0.37 -1.05 -3.81"}}, "barrier_to_diffusion_eV": {"r²SCAN+rVV10": 0.83, "rev-vdW-DF2": 0.94, "PBE0-D3(BJ)": 0.84, "r²SCAN": 0.84}, "the_step_across_that_top_in_r²SCAN+rVV10": {"gas's_move_Å": 5.4, "film's_largest_move_Å": 0.2, "smallest_ring_found_that_the_gas_passes_through": "C₂₁", "top_above_the_minima_on_its_two_sides,_at_the_relaxations'_settings_eV": [0.7, 0.84]}}}, "run_times": ["r²SCAN+rVV10 relaxation and vibrations of the free gas, in VASP (1 atoms): 50 s on 16 vCPUs (AMD EPYC).", "single points in r²SCAN+rVV10, then rev-vdW-DF2, then r²SCAN, then PBE0-D3(BJ), in VASP, 16 runs (1 to 151 atoms): 209 to 1,602 s each on 16 vCPUs (AMD EPYC, Intel Xeon).", "r²SCAN+rVV10 relaxation of the film alone, in VASP, 5 runs (150 atoms): 154 to 222 s each on 16 vCPUs (AMD EPYC).", "the search for sites and paths with the learned potential PET-MAD-S 1.6, 5 runs (151 atoms): 1,611 to 3,507 s each on 16 vCPUs (AMD EPYC).", "r²SCAN+rVV10 relaxation of the gas at a site, in VASP, 20 runs (151 atoms): 106 to 515 s each on 16 vCPUs (AMD EPYC, Intel Xeon).", "r²SCAN+rVV10 search for the saddle at a top, in VASP, 11 runs (151 atoms): 275 to 1,772 s each on 16 vCPUs (AMD EPYC, Intel Xeon).", "r²SCAN+rVV10 relaxations from both sides of the highest top, in VASP, 5 runs (151 atoms): 822 to 1,564 s each on 16 vCPUs (AMD EPYC, Intel Xeon).", "single points in r²SCAN+rVV10, in VASP, 10 runs (150 atoms): 166 to 350 s each on 16 vCPUs (AMD EPYC, Intel Xeon).", "r²SCAN+rVV10 vibrations of the gas in the held film, in VASP, 10 runs (151 atoms): 268 to 468 s each on 16 vCPUs (AMD EPYC, Intel Xeon)."]}